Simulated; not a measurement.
{"conductor": "RuAl (CsCl type)", "boundary": "Σ3 (112)[1-10] symmetric tilt boundary", "disorientation_deg": 60.0, "guest": "Ru in place of Al", "series": ["The resistance that guests add to the Σ3 (112)[1-10] symmetric tilt boundary of RuAl (CsCl type)", "The resistance that Ru adds to conductors' grain boundaries"], "method": "Landauer transmission at zero bias between two semi-infinite perfect crystals, from plane-wave PAW DFT in our DFT code, in r²SCAN, PBEsol and LAK (the meta-GGA of Lebeda, Aschebrock and Kümmel), all on one structure. The junction's potential comes from a slab of 78 atoms, with about 15 Å or more of each crystal, k-points that span 38 Å or more, a Gaussian smearing of 0.1 eV and no search for lower electronic states. Each crystal's potential comes from a bulk run of its own. The plane waves fade out smoothly around 450 eV in r²SCAN, 360 eV in PBEsol and 570 eV in LAK. The conductance per area, G, is averaged over the electrons' energies at 300 K, with the atoms at rest, and is summed over 928 inequivalent k-points in r²SCAN, which the program refined. With G₁ and G₂ the perfect crystals' ballistic conductances, the specific resistance is 1/G − (1/G₁ + 1/G₂)/2, a formula that takes the arriving electrons' directions to be randomised. 1 fΩ m² is 10⁻¹⁵ Ω m². Those sizes and methods are of the cell with 4.59 guests per nm². The clean boundary has the same cutoffs, in its own repeat.", "structure_found_by": "The clean boundary is flat, ordered and at 0 K. 1,492 trials on interatomic potentials, ranked by the learned potential PET-MAD, proposed its forms, at the crystal's own composition. r²SCAN relaxed the best in a periodic bicrystal, whose boundaries are about 14 Å apart, and this is the lowest that ended soundly, or the simplest that ties with it. It was then set between two perfect crystals at r²SCAN's lattice, which were held at the offset of that bicrystal's grains, and r²SCAN relaxed the 18 Å between them again, in a slab with about 7 Å or more of each. At 1.15 guests per nm², a learned potential proposed the guest's sites, r²SCAN relaxed 3 of them, and the lowest sound one was taken. Each denser cell starts from that site in a smaller repeat, with no new search, so it needn't be the lowest form at its coverage, and whether it would form wasn't calculated. Every cell was relaxed as a bicrystal with guests at one of its two boundaries, whose grains could part and slide, and then between perfect crystals as the clean one was. The guests are an ordered array, and not a random one. The dilute guest had no moment over 0.1 μB, so no cell has spin.", "tests": "On 15 ordered grain boundaries in 11 conductors, 25 Å of each crystal in the slab changed the resistance by at most 0.5%. Relaxing a region about 10 Å thicker around each of those boundaries changed its resistance by at most 2%. As a second code, SIESTA with TBtrans repeated 200 of our smaller ordered boundaries in PBEsol, on the same structures and by the same formula. Of those, 95 had a guest, and 183 were drawn at random. It gave no result on 2 more. Our DFT code's whole resistance differed from SIESTA's by a median 1.3%, and by at most 20%. In seven null tests, in which the guest was the host's own atom in a shaken supercell, the resistance came within 1.5% of the clean boundary's, and our margin for a real change is twice that. Without the refined run, what the guests add in the main method moved by a median 0.2% of the clean boundary's resistance, and by at most 3%, in 51 cells of 19 cases. A null test at copper's coherent twin was then 3.6% off, so without that run the margin is 7% at a boundary that reflects under a tenth.", "lab_check": "We found no usable measurement of what a known amount of an impurity adds to a boundary's resistance. On elemental metals' clean boundaries this method missed its lab check, as in earlier studies, since real polycrystals resisted up to several times as much.", "the_dilute_site": {"about": "In r²SCAN, PBEsol and RPBE, on r²SCAN's structures, scaled to each method's lattice, at a fixed length and at 0 K. A negative energy favours the boundary over the guest's lowest such site in the bulk. In 20 tests, twice the area moved such an energy by about 0.04 eV on average (3 to 6% of the mean size), and by 0.2 eV at most. The lab check above isn't of these energies.", "sort": "in place of Al", "distance_from_the_boundary's_plane_A": 0.0, "segregation_energy_eV": {"r²SCAN": -0.98, "PBEsol": -1.27, "RPBE": -1.08}}, "by_coverage": [{"guests_per_nm2": 1.15, "guests'_spacing_along_their_rows_and_between_those_A": [9.9, 8.8], "doubts": ["Some of these results are doubtful; see the notes after them."], "results": {"r²SCAN": {"specific_resistance_fOhm_m2": 0.831, "conductance_per_fOhm_m2": 0.6389, "perfect_crystal's_ballistic_conductance_per_fOhm_m2": 1.36, "percent_of_channels_reflected": 53.1, "program's_estimate_of_the_k_sum's_error_in_the_conductance_percent": 0.8}, "PBEsol": {"specific_resistance_fOhm_m2": 0.793, "conductance_per_fOhm_m2": 0.6556, "perfect_crystal's_ballistic_conductance_per_fOhm_m2": 1.37, "percent_of_channels_reflected": 52.0, "program's_estimate_of_the_k_sum's_error_in_the_conductance_percent": 0.8}, "LAK": {"specific_resistance_fOhm_m2": 0.88, "conductance_per_fOhm_m2": 0.6201, "perfect_crystal's_ballistic_conductance_per_fOhm_m2": 1.36, "percent_of_channels_reflected": 54.5, "program's_estimate_of_the_k_sum's_error_in_the_conductance_percent": 0.7}}, "clean_boundary's_specific_resistance_fOhm_m2": {"r²SCAN": 0.655, "PBEsol": 0.622, "LAK": 0.697}, "added_resistance_fOhm_m2": {"r²SCAN": 0.176, "PBEsol": 0.171, "LAK": 0.183}, "added_as_percent_of_the_clean": {"r²SCAN": 27, "PBEsol": 27, "LAK": 26}, "agreement": "All 3 methods with a value have it raise the resistance, by 26% to 27%.", "in_r²SCAN": {"guest's_neighbours_within_1.25_times_its_shortest_bonds_A": {"Ru": [2.48, 2.58, 2.58, 2.6, 2.6, 2.6, 2.6, 2.6], "Al": [2.99, 2.99, 2.99, 2.99]}, "widening_over_the_clean_boundary_A": 0.02, "grains'_slide_from_the_start_A": 0.0, "largest_change_in_a_distance_under_3.5_A_from_the_start_A": 0.01, "guest's_Bader_charge_e": -0.05}, "notes_on_the_results": {"doubts": ["In r²SCAN and PBEsol and LAK this cell or the clean one lacks the second, refined self-consistent run, so their difference is less sure."]}}, {"guests_per_nm2": 2.29, "guests'_spacing_along_their_rows_and_between_those_A": [6.7, 6.5], "doubts": ["Some of these results are doubtful; see the notes after them."], "results": {"r²SCAN": {"specific_resistance_fOhm_m2": 1.13, "conductance_per_fOhm_m2": 0.536, "perfect_crystal's_ballistic_conductance_per_fOhm_m2": 1.37, "percent_of_channels_reflected": 60.8, "program's_estimate_of_the_k_sum's_error_in_the_conductance_percent": 0.7}, "PBEsol": {"specific_resistance_fOhm_m2": 1.08, "conductance_per_fOhm_m2": 0.5529, "perfect_crystal's_ballistic_conductance_per_fOhm_m2": 1.37, "percent_of_channels_reflected": 59.6, "program's_estimate_of_the_k_sum's_error_in_the_conductance_percent": 0.7}, "LAK": {"specific_resistance_fOhm_m2": 1.2, "conductance_per_fOhm_m2": 0.5171, "perfect_crystal's_ballistic_conductance_per_fOhm_m2": 1.37, "percent_of_channels_reflected": 62.1, "program's_estimate_of_the_k_sum's_error_in_the_conductance_percent": 0.7}}, "clean_boundary's_specific_resistance_fOhm_m2": {"r²SCAN": 0.655, "PBEsol": 0.622, "LAK": 0.697}, "added_resistance_fOhm_m2": {"r²SCAN": 0.479, "PBEsol": 0.455, "LAK": 0.504}, "added_as_percent_of_the_clean": {"r²SCAN": 73, "PBEsol": 73, "LAK": 72}, "agreement": "All 3 methods with a value have it raise the resistance, by 72% to 73%.", "in_r²SCAN": {"guest's_neighbours_within_1.25_times_its_shortest_bonds_A": {"Ru": [2.52, 2.58, 2.58, 2.6, 2.6, 2.6, 2.6, 2.6], "Al": [2.99, 2.99, 2.99, 2.99, 3.16, 3.17]}, "widening_over_the_clean_boundary_A": 0.05, "grains'_slide_from_the_start_A": 0.0, "largest_change_in_a_distance_under_3.5_A_from_the_start_A": 0.07, "guest's_Bader_charge_e": -0.05}, "notes_on_the_results": {"doubts": ["In r²SCAN and PBEsol and LAK this cell or the clean one lacks the second, refined self-consistent run, so their difference is less sure."]}}, {"guests_per_nm2": 4.59, "guests'_spacing_along_their_rows_and_between_those_A": [4.2, 5.2], "doubts": ["Some of these results are doubtful; see the notes after them."], "results": {"r²SCAN": {"specific_resistance_fOhm_m2": 2.82, "conductance_per_fOhm_m2": 0.2814, "perfect_crystal's_ballistic_conductance_per_fOhm_m2": 1.37, "percent_of_channels_reflected": 79.4, "program's_estimate_of_the_k_sum's_error_in_the_conductance_percent": 0.8}, "PBEsol": {"specific_resistance_fOhm_m2": 2.71, "conductance_per_fOhm_m2": 0.2903, "perfect_crystal's_ballistic_conductance_per_fOhm_m2": 1.37, "percent_of_channels_reflected": 78.8, "program's_estimate_of_the_k_sum's_error_in_the_conductance_percent": 0.8}, "LAK": {"specific_resistance_fOhm_m2": 2.91, "conductance_per_fOhm_m2": 0.2742, "perfect_crystal's_ballistic_conductance_per_fOhm_m2": 1.36, "percent_of_channels_reflected": 79.9, "program's_estimate_of_the_k_sum's_error_in_the_conductance_percent": 0.8}}, "clean_boundary's_specific_resistance_fOhm_m2": {"r²SCAN": 0.655, "PBEsol": 0.622, "LAK": 0.697}, "added_resistance_fOhm_m2": {"r²SCAN": 2.17, "PBEsol": 2.09, "LAK": 2.22}, "added_as_percent_of_the_clean": {"r²SCAN": 331, "PBEsol": 336, "LAK": 318}, "agreement": "All 3 methods with a value have it raise the resistance, by 318% to 336%.", "in_r²SCAN": {"guest's_neighbours_within_1.25_times_its_shortest_bonds_A": {"Ru": [2.55, 2.58, 2.58, 2.61, 2.63, 2.64, 2.64, 2.64], "Al": [2.99, 2.99, 2.99, 2.99, 3.16, 3.16]}, "widening_over_the_clean_boundary_A": 0.07, "grains'_slide_from_the_start_A": 0.01, "largest_change_in_a_distance_under_3.5_A_from_the_start_A": 0.09, "guest's_Bader_charge_e": -0.07}, "notes_on_the_results": {"doubts": ["In r²SCAN and PBEsol and LAK this cell or the clean one lacks the second, refined self-consistent run, so their difference is less sure."]}}], "the_boundary": {"about": "In r²SCAN, for the clean boundary in the periodic bicrystal. A bond joins unlike atoms within 3.23 Å. An atom is disturbed if its neighbours lie, as a root mean square, over a tenth of the shortest bond from their places in either grain.", "lattice_constants_A": [2.983, 2.983, 2.983], "energy_J_m2": 0.633, "excess_volume_A3_per_A2": 0.14, "repeat's_area_A2": 21.8, "the_boundary's_plane_is": "a mirror", "disturbed_atoms_per_nm2": 27.5, "net_bonds_missing_per_nm2": 9.2, "shortest_distances_A": {"bicrystal": {"Al–Al": 2.72, "Al–Ru": 2.53, "Ru–Ru": 2.51}, "bulk": {"Al–Al": 2.98, "Al–Ru": 2.58, "Ru–Ru": 2.98}}}, "structure_at_4.59_guests_per_nm2": {"guest's_place_among_the_atoms_between_counted_from_0": 14, "repeat_in_the_plane_A": [[4.2186, 0.0, 0.0], [0.0, 5.1668, 0.0]], "lower_crystal": {"fills_the_heights_below_A": 4.335, "vectors_A": [[4.2186, 0.0, 0.0], [0.0, 5.1668, 0.0], [-2.1093, 1.7223, 1.2178]], "atoms_A": [["Ru", 3.164, 3.448, 3.726], ["Al", 3.164, 4.309, 6.161]]}, "atoms_between_A": [["Al", 1.055, 2.584, 4.944], ["Ru", 1.055, 0.003, 4.944], ["Al", 3.164, 4.301, 6.165], ["Ru", 3.164, 1.713, 6.157], ["Ru", 1.055, 3.432, 7.377], ["Al", 1.055, 0.854, 7.391], ["Al", 3.164, 2.571, 8.586], ["Ru", 3.164, -0.017, 8.605], ["Al", 1.055, 4.321, 9.8], ["Ru", 1.055, 1.747, 9.835], ["Al", 3.164, 0.911, 10.987], ["Ru", 3.164, 3.505, 11.094], ["Al", 1.054, 2.631, 12.198], ["Ru", 1.055, 0.039, 12.309], ["Ru", 3.165, 4.247, 13.567], ["Ru", 3.164, 1.694, 13.566], ["Ru", 1.055, 0.037, 14.824], ["Al", 1.055, 2.629, 14.935], ["Ru", 3.165, 3.503, 16.038], ["Al", 3.164, 0.909, 16.146], ["Ru", 1.055, 1.744, 17.298], ["Al", 1.055, 4.317, 17.333], ["Ru", 3.165, 5.146, 18.528], ["Al", 3.164, 2.567, 18.547], ["Al", 1.055, 0.85, 19.742], ["Ru", 1.055, 3.427, 19.755], ["Al", 3.164, 4.296, 20.967], ["Ru", 3.164, 1.708, 20.976], ["Al", 1.055, 2.578, 22.188], ["Ru", 1.055, -0.003, 22.189]], "upper_crystal": {"fills_the_heights_above_A": 22.798, "vectors_A": [[-4.2186, 0.0, 0.0], [0.0, -5.1668, 0.0], [2.1093, -1.7223, 1.2178]], "atoms_A": [["Ru", 3.164, 5.164, 18.536], ["Al", 3.164, 4.303, 20.971]]}}, "run_times": ["r²SCAN relaxation between two leads, in our DFT code (54 atoms): 11 s on one H200.", "r²SCAN relaxation of a bicrystal and its third vector, in our DFT code, 2 runs (88 to 176 atoms): 43 to 118 s each on 32 vCPUs (AMD EPYC, Intel Xeon).", "r²SCAN relaxation of a bicrystal and its third vector, in our DFT code, 2 runs (88 to 176 atoms): 8 to 10 s each on one H200.", "r²SCAN relaxation between two leads, in our DFT code, 3 runs (54 to 216 atoms): 41 to 792 s each on 32 vCPUs (AMD EPYC, Intel Xeon).", "r²SCAN transmission in our DFT code (312 atoms): 229 s on one H100.", "PBEsol transmission in our DFT code (312 atoms): 222 s on one H100.", "LAK transmission in our DFT code (312 atoms): 301 s on one H100.", "r²SCAN transmission in our DFT code, 3 runs (78 to 156 atoms): 172 to 977 s each on 32 vCPUs (AMD EPYC).", "PBEsol transmission in our DFT code, 3 runs (78 to 156 atoms): 388 to 1,215 s each on 32 vCPUs (AMD EPYC, Intel Xeon).", "LAK transmission in our DFT code, 3 runs (78 to 156 atoms): 343 to 2,221 s each on 32 vCPUs (Intel Xeon).", "r²SCAN relaxation of a bicrystal and its third vector, in our DFT code, 2 runs (44 atoms): 29 to 34 s each on 16 vCPUs (AMD EPYC)."]}